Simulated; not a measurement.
{"formula": "Cu2CoSnS4", "space_group": "I-42m", "property": "relaxed structure and ground state", "method": {"name": "LDA", "program": "dft", "in_general": "The crystal is relaxed with density functional theory in a plane-wave PAW code, using LDA, the local density approximation, with spin. DFT starts from a learned potential's guess (PET-MAD or PET-OMat) where that lies near the starting structure, and from the starting structure too where the guess goes far. A few collinear magnetic orders are tried wherever a moment survives, and the relaxation keeps the starting symmetry unless such an order lowers it. All this is at 0 K, for perfectly ordered crystals, without zero-point energy, spin–orbit coupling, a Hubbard U or long-range dispersion forces.", "caveats": ["The ground state's runs didn't search the filling of the open d or f shell, so a state of lower energy, perhaps with a gap, may have been missed.", "Its PAW files were made for PBE, and in tests two programs' LDA formation energies typically differed by 0.01 eV per atom, and by 0.02 in oxides."]}, "values": {"volume_Å3_per_atom": 17.92, "density_g_per_cm3": 5.02, "formation_energy_eV_per_atom": -0.356, "band_gap_eV": 0.0, "magnetic_order": "antiferromagnetic", "net_spin_moment_μB_per_formula_unit": 0.0, "largest_atomic_spin_moment_μB": 1.44}, "structure": {"cell": {"a": 5.262, "c": 10.353}, "sites": [["Cu", "4d", 0, 0.5, 0.25], ["Co", "2a", 0, 0, 0], ["Sn", "2b", 0, 0, 0.5], ["S", "8i", 0.2225, 0.2225, 0.1323]], "relaxed_in": "LDA", "starting_structure": "a measured one from the Crystallography Open Database", "before_relaxation": {"space_group": "I-42m", "cell": {"a": 5.396, "c": 10.789}, "sites": [["Cu", "4d", 0, 0.5, 0.25], ["Co", "2a", 0, 0, 0], ["Sn", "2b", 0, 0, 0.5], ["S", "8i", 0.2421, 0.2421, 0.1332]]}}, "measured": ["Measured at an unlisted temperature: a = 5.396 Å and c = 10.789 Å (Gulay et al., Journal of Alloys and Compounds 377, 306, 2004; COD 1533607). The relaxed volume is 8.8% smaller. In the measured cell, the relaxed fractional coordinates put every atom within 0.15 Å of its measured place."], "notes_on_the_results": {"notes": ["Relaxed Cu₂CoSnS₄: space group I-42m, 8 atoms in the primitive cell, 17.92 Å³ per atom, 5.02 g/cm³", "Neighbours: Cu has 4 S at 2.23 Å [CuS₄ tetrahedron, angles 107 to 114°]. Co has 4 S at 2.15 Å [CoS₄ tetrahedron, angles 101 to 114°]. Sn has 4 S at 2.48 Å [SnS₄ tetrahedron]. S has 1 Co at 2.15 Å, 2 Cu at 2.23 Å and 1 Sn at 2.48 Å. The shortest Cu–Co distance is 3.69 Å, Cu–Sn 3.69 Å, Cu–Cu 3.72 Å and Co–Sn 3.72 Å.", "Formation energy: −0.356 eV per atom, from fcc Cu (space group Fm-3m), ferromagnetic hcp Co (space group P6_3/mmc), white Sn (space group I4_1/amd; LDA puts this form 18 meV per atom lower than grey Sn) and orthorhombic S₈ (space group Fddd).", "Magnetism: antiferromagnetic, with no net moment. Spins are parallel out to 5.26 Å, and opposed in all of the Co–Co pairs at 6.37 Å and in none at 7.44 Å. The spins form alternating (001) layers, 5.2 Å apart. The moments within atomic spheres, whose radii are about 0.4 of each atom's shortest bond and so grow with it, are Co ±1.44, S ±0.05 μB.", "This is the lowest state found from 12 collinear starts. On the structure relaxed from parallel spins, rougher runs with fewer k-points give the states these energies in meV per Co, by the share of Co–Co pairs that are opposed: this order (none at 5.27 Å and all at 6.34 Å), −52; 1/4 at 5.27 Å and 3/4 at 6.34 Å, −43; half at 5.27 Å and 3/4 at 6.34 Å, −39; half at 5.27 Å and half at 6.34 Å, −30; all at 5.27 Å and half at 6.34 Å, −21; parallel (1.1 μB on Co), 0. With each relaxed and with the full k-points, this state lies 58 meV per Co below parallel spins. The list leaves out the state without moments, which lies at +52.", "Band gap (LDA): none, so it is a metal. The density of states at the Fermi level, averaged over about 0.1 eV, is 0.42 per eV per atom."]}, "run_times": {"this_calculation": ["LDA single point, 20 runs: from 6 s (8 atoms, 75 k-points, spin-polarised, light settings) to 71 s (16 atoms, 294 k-points, spin-polarised) on 4 vCPUs, summing to 6.6 min.", "LDA single point, 3 runs (128 k-points, spin-polarised, light settings): from 12 s (16 atoms) to 47 s (32 atoms) on 16 vCPUs (AMD EPYC), summing to 99 s.", "LDA relaxation (8 atoms, 245 k-points, spin-polarised, 5 steps): 28 s on 4 vCPUs (AMD EPYC).", "LDA relaxation, 6 runs (spin-polarised): from 10 s (8 atoms, 245 k-points, 7 steps) to 36 s (16 atoms, 144 k-points, 6 steps) on 16 vCPUs, summing to 2.3 min.", "LDA single point with band energies (16 atoms, 294 k-points, bands at 108 k-points, spin-polarised): 29 s on 16 vCPUs (AMD EPYC).", "Together these used 99 vCPU-minutes."]}}